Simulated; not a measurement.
{"formula": "GdAl3(BO3)4", "space_group": "C2", "property": "band gap and magnetic moments under pressure", "method": {"name": "r²SCAN, from cells of slightly less and more volume with the shape and atoms relaxed, at 0 K", "program": "dft", "known_error": "In our tests of r²SCAN on nine mostly stiff crystals without moments, the gap's dE/d ln V was on average 1.0 eV from the measured one and its dE/dP 7 meV per GPa, though a soft crystal's error per GPa can be many times that, and those tests say nothing of a magnet's slopes."}, "notes": ["The remaining notes are on the crystal's structure and ground state.", "The gap in r²SCAN is typically 20 to 30% too narrow, by our tests.", "r²SCAN can choose the wrong magnetic order, or give one to a crystal that really has none."], "caution": "The crystal's structure or ground state is in some doubt; see the notes after the results.", "values": {"gap_slope_with_pressure_meV_per_GPa": 32.8, "gap_slope_with_log_volume_eV": -6.34, "least_direct_gap_slope_with_log_volume_eV": -6.2, "log_moment_slope_with_log_volume": 0.01, "hydrostatic_bulk_modulus_GPa": 193}, "structure": {"cell": {"a": 7.22, "b": 9.321, "c": 16.18, "beta": 90.5}, "sites": [["Gd", "2a", 0, -0.0028, 0], ["Gd", "4c", 0.1702, 0.9265, 0.668], ["Al", "2a", 0, 0.5504, 0], ["Al", "4c", 0.0376, 0.2111, 0.8143], ["Al", "4c", 0.1299, 0.7127, 0.8523], ["Al", "4c", 0.1673, 0.3723, 0.6656], ["Al", "4c", 0.2034, 0.705, 0.4813], ["B", "2b", 0, 0.4279, 0.5], ["B", "2b", 0, 0.9845, 0.5], ["B", "4c", 0.035, 0.6488, 0.3145], ["B", "4c", 0.1301, 0.1486, 0.3524], ["B", "4c", 0.1666, 0.4904, 0.1634], ["B", "4c", 0.1658, 0.9331, 0.1699], ["B", "4c", 0.2026, 0.2746, 0.9814], ["O", "2b", 0, 0.5762, 0.5], ["O", "2b", 0, 0.8363, 0.5], ["O", "4c", 0.008, 0.2252, 0.3031], ["O", "4c", 0.0231, 0.5041, 0.3255], ["O", "4c", 0.0316, 0.8654, 0.1234], ["O", "4c", 0.0379, 0.5654, 0.1177], ["O", "4c", 0.0686, 0.7246, 0.7411], ["O", "4c", 0.0983, 0.2002, 0.9255], ["O", "4c", 0.1248, 0.3535, 0.5492], ["O", "4c", 0.1396, 0.0035, 0.3414], ["O", "4c", 0.1387, 0.053, 0.5423], ["O", "4c", 0.1592, 0.7236, 0.3635], ["O", "4c", 0.1645, 0.3422, 0.1678], ["O", "4c", 0.1683, 0.0815, 0.1659], ["O", "4c", 0.1748, 0.6976, 0.9699], ["O", "4c", 0.192, 0.4192, 0.9936], ["O", "4c", 0.1989, 0.0586, 0.7906], ["O", "4c", 0.2064, 0.3577, 0.784], ["O", "4c", 0.2342, 0.2243, 0.4079]], "relaxed_in": "r²SCAN", "starting_structure": "a measured one from the Crystallography Open Database"}, "ground_state": {"method": "r²SCAN", "program": "dft", "energy_above_hull_meV_per_atom": 0, "band_gap_eV": 4.51, "magnetic_order": "ferromagnetic", "kind_of_order_is_decided_in_this_method": false}, "notes_on_the_results": {"notes": ["With 2% less and more volume (steps of 0.02 in ln V), and the shape and atoms relaxed, in the same magnetic order, the pressure changes by +4.02 and −3.71 GPa, which is a bulk modulus of 193 GPa. Each 1% of volume changes a by 0.39%, b by 0.20% and c by 0.41%, and the angles too.", "The r²SCAN gap changes by +125 meV when squeezed and by −128 meV when stretched, so dE/d ln V is −6.34 eV and dE/dP is 32.8 meV per GPa.", "The least direct gap changes by +120 meV when squeezed and by −128 meV when stretched, so its dE/d ln V is −6.20 eV and its dE/dP is 32.1 meV per GPa.", "The integral of the spin density's size, which is 0.35 μB per atom, changes by −0.03% when squeezed and by +0.03% when stretched, so d ln m/d ln V is 0.01. The net moment doesn't change.", "The remaining notes are on the crystal's structure and ground state.", "The magnetic order is undecided, since the lowest states are too close to rank with confidence."]}, "run_times": {"this_property": ["r²SCAN relaxation in a fixed cell, 7 runs (60 atoms, 80 k-points, spin-polarised): from 2.3 min (3 steps) to 6.3 min (6 steps) on 16 vCPUs (Intel Xeon), summing to 31 min.", "r²SCAN single point with band energies, 3 runs (60 atoms, 80 k-points, spin-polarised): from 84 s (bands at 38 k-points) to 2.4 min (bands at 29 k-points) on 16 vCPUs (Intel Xeon), summing to 5.4 min.", "Together these used 9.8 vCPU-hours."]}}